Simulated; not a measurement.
{"formula": "AuSiAs", "space_group": "R3m", "property": "relaxed structure and formation energy", "method": {"name": "r²SCAN", "program": "our DFT code", "known_error": "On compounds other than oxides and halides in our tests, it missed measured formation enthalpies by 0.06 eV per atom and volumes by 1.6% on average. Its competing phases and elements may have used any of our builds. Put on one zero, their energies agreed within 0.13 meV per atom in nine of ten, but about one magnetic run in fifty ended in another state."}, "notes": ["A learned potential took the relaxation's first steps, and DFT finished it. No distortion of lower symmetry was looked for, except any that an order of spins or orbitals brings, so the crystal may be unstable against one.", "The values with spin–orbit coupling rest on a further run, with no atom moved. All the others leave it out. In our tests on six compounds, our DFT code and VASP differed by 0.01 eV per atom on average in the coupling's effect on the formation energy.", "The hull is built from a list of measured and predicted phases of these elements, in the same method. Most of those were relaxed by a learned potential and then loosely by DFT, which in a few left the potential's cell as it was.", "In our tests the cohesive energies of 22 transition metals missed by 0.4 eV per atom on average, and a compound carries its elements' errors in proportion.", "The formation energy is relative to fcc Au, diamond Si and black As (not its usual form).", "With spin–orbit coupling a gap in r²SCAN is usually too narrow, so it needn't be nearer the real one than the gap without."], "structure": {"cell": {"a": 3.65, "c": 17.674}, "sites": [["Au", "3a", 0, 0, 0], ["Si", "3a", 0, 0, 0.1309], ["As", "3a", 0, 0, 0.8592]], "relaxed_in": "r²SCAN", "before_relaxation": {"source": "a guess, made by putting other elements into another crystal's structure, and relaxing or resizing it with learned potentials", "space_group": "R3m", "cell": {"a": 3.691, "c": 17.611}, "sites": [["Au", "3a", 0, 0, 0], ["Si", "3a", 0, 0, 0.1313], ["As", "3a", 0, 0, 0.859]]}}, "values": {"formation_energy_eV_per_atom": -0.102, "energy_above_hull_meV_per_atom": 74, "cohesive_energy_eV_per_atom": 3.76, "band_gap_eV": 1.03, "gap_is_direct": false, "least_direct_gap_eV": 1.57, "density_g_per_cm3": 7.33, "volume_Å3_per_atom": 22.65, "magnetic_order": "none", "formation_energy_with_spin_orbit_eV_per_atom": -0.09, "band_gap_with_spin_orbit_eV": 0.81, "least_direct_gap_with_spin_orbit_eV": 1.34, "dimensions_of_bonding": 3, "is_polar": true, "nearest_neighbours_Å": {"Au–Si": 2.31, "Si–As": 2.37}, "neighbours": {"Au": "1 Si at 2.31 Å and 1 As at 2.49 Å (Si–Au–As 180°)", "Si": "1 Au at 2.31 Å and 3 As at 2.37 Å [SiAs₃, with angles of 101°]", "As": "3 Si at 2.37 Å and 1 Au at 2.49 Å [AsSi₃Au tetrahedron, angles 101 to 117°]"}, "shortest_distances_of_other_pairs_Å": {"Au–Au": 3.65, "Si–Si": 3.65}, "lowest_mixture_of_other_formulas": [{"formula": "SiAs", "space_group": "Cmc2_1", "share_of_atoms": 0.667, "formation_energy_eV_per_atom": -0.124, "structure_is_by_analogy": true}, {"formula": "Au", "share_of_atoms": 0.333}], "energy_above_that_mixture_meV_per_atom": -19}, "notes_on_the_results": {"notes": ["Through its 3 As, Si shares corners with 6 Si (Si–As–Si 101°). That count leaves out Au.", "The crystal lies 74 meV per atom above another structure of this formula, one from our own calculations in space group Cc. That structure has a formation energy of −0.175 eV per atom and 20.6 Å³ per atom, and is listed with 6 atoms in its primitive cell. On its own mesh of k-points, that structure's gap is 0.7 eV in r²SCAN (a full calculation, which looks between those k-points, may find it up to 1 eV narrower, or closed).", "The relaxed crystal is itself among the listed phases, one built by analogy with a form of AuSiP.", "No moments survive from a start with parallel spins.", "The band gap is indirect, from Γ to a point near k = (0, 0.43, 0.35). The least direct gap lies at a point near k = (0, 0.45, 0.33). Here k is in the reciprocal axes of the conventional cell.", "At its size, the gap in r²SCAN is typically 20 to 40% too narrow, by our tests, and can be under half the real one."]}, "run_times": {"relaxation_and_ground_state": ["The learned potential PET-MAD, first guess at the structure, which DFT may not use (3 atoms): 12 s on 4 vCPUs (AMD EPYC).", "Our DFT code, r²SCAN single point, 3 runs (3 atoms): from 5 s (108 k-points) to 10 s (500 k-points) on 4 vCPUs (Intel Xeon), summing to 24 s.", "Our DFT code, r²SCAN relaxation (3 atoms, 196 k-points, 6 steps): 16 s on 4 vCPUs (Intel Xeon).", "Our DFT code, r²SCAN single point with band energies, 4 runs (3 atoms, 196 k-points): from 6 s (bands at 23 k-points) to 11 s (bands at 99 k-points) on 4 vCPUs (Intel Xeon), summing to 33 s.", "Our DFT code, r²SCAN+SOC single point with band energies, 2 runs (3 atoms, 108 k-points): 10 s (with a search for the band edges over many further k-points) and 12 s (bands at 10 k-points) on 4 vCPUs (Intel Xeon).", "Together these used 7.1 vCPU-minutes."]}}